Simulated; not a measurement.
{"formula": "Ca2CuIrO6", "space_group": "C2/m", "property": "band gap and magnetic moments under pressure", "method": {"name": "r²SCAN, from cells of slightly less and more volume with the shape and atoms relaxed, at 0 K", "program": "dft", "known_error": "In our tests of r²SCAN on nine mostly stiff crystals without moments, the gap's dE/d ln V was on average 1.0 eV from the measured one and its dE/dP 7 meV per GPa, though a soft crystal's error per GPa can be many times that, and those tests say nothing of a magnet's slopes."}, "notes": ["The remaining notes are on the crystal's structure and ground state.", "The ground state's two gaps alone don't show whether spin–orbit coupling has inverted the bands.", "The magnetic orders were compared without spin–orbit coupling, which is strong on Ir, and can change which is lowest.", "r²SCAN can choose the wrong magnetic order, or give one to a crystal that really has none."], "caution": "Some of these results are doubtful; see the notes after them.", "structure": {"cell": {"a": 9.865, "b": 5.282, "c": 5.226, "beta": 119.54}, "sites": [["Ca", "4i", 0.244, 0, 0.716], ["Cu", "2a", 0, 0, 0], ["Ir", "2d", 0, 0.5, 0.5], ["O", "4i", 0.2901, 0, 0.1849], ["O", "8j", 0.0648, 0.247, 0.3127]], "relaxed_in": "r²SCAN", "starting_structure": "a calculated one from the Alexandria database"}, "values": {"gap_slope_with_pressure_meV_per_GPa": 26.0, "gap_slope_with_log_volume_eV": -2.17, "least_direct_gap_slope_with_log_volume_eV": -2.29, "log_moment_slope_with_log_volume": 0.01, "hydrostatic_bulk_modulus_GPa": 83.3}, "ground_state": {"method": "r²SCAN", "program": "dft", "energy_above_hull_meV_per_atom": 53, "band_gap_eV": 0.21, "band_gap_with_spin_orbit_eV": 0.13, "magnetic_order": "antiferromagnetic"}, "notes_on_the_results": {"notes": ["With 1% less and more volume (steps of 0.01 in ln V), and the shape and atoms relaxed, in the same magnetic order, the pressure changes by +0.85 and −0.81 GPa, which is a bulk modulus of 83.3 GPa. Each 1% of volume changes a by 0.67%, b by 0.04% and c by −0.42%, and the angles too.", "The r²SCAN gap changes by +23 meV when squeezed and by −20 meV when stretched, so dE/d ln V is −2.17 eV and dE/dP is 26.0 meV per GPa.", "The least direct gap changes by +25 meV when squeezed and by −21 meV when stretched, so its dE/d ln V is −2.29 eV and its dE/dP is 27.5 meV per GPa.", "The integral of the spin density's size, which is 0.33 μB per atom, changes by 0.00% when squeezed and by +0.02% when stretched, so d ln m/d ln V is 0.01.", "Spin–orbit coupling may invert the bands, and these values, which leave it out, could then be far off.", "The remaining notes are on the crystal's structure and ground state.", "Another structure of this formula, one from the Materials Project in space group P2_1/c, lies 25 meV per atom below the crystal.", "Without a U, the gap in r²SCAN of a compound with moments on an open d shell can be several times too narrow."]}, "run_times": {"this_property": ["r²SCAN relaxation in a fixed cell, 9 runs (20 atoms, 168 k-points, spin-polarised): from 26 s (3 steps) to 60 s (5 steps) on 16 vCPUs (Intel Xeon), summing to 5.6 min.", "r²SCAN single point with band energies, 3 runs (20 atoms, 168 k-points, spin-polarised): from 57 s (bands at 169 k-points) to 75 s (bands at 165 k-points) on 16 vCPUs (Intel Xeon), summing to 3.4 min.", "Together these used 2.4 vCPU-hours."]}}